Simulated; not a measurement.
{"formula": "NpBrCl2", "space_group": "Cc", "property": "relaxed structure and formation energy", "method": {"name": "r²SCAN+U (U = 1 eV on Np)", "program": "dft", "known_error": "On 18 oxides and halides of Np and Pu in our tests, each left out of the fit of its elements' energies, it missed measured formation enthalpies by 0.04 eV per atom on average, but, partly against estimated enthalpies, it put some halides 0.05 to 0.27 too low."}, "notes": ["A learned potential took the relaxation's first steps, and DFT finished it. No distortion of lower symmetry was looked for, except any that an order of spins or orbitals brings, so the crystal may be unstable against one.", "The values with spin–orbit coupling rest on a further run, with no atom moved and the spins started along c. All the others leave it out.", "The hull is built from a list of measured and predicted phases of these elements, in the same method. Most of those were relaxed by a learned potential and then loosely by DFT, which in a few left the potential's cell as it was.", "The energies of the metals with a U, and of O₂, F₂ and Cl₂, each have a shift that is fitted to measured formation enthalpies.", "In our tests on halides, partly against estimated enthalpies, the method favoured trivalent Np too much, by up to 0.25 eV per atom, which bears on the energy above the hull.", "A label such as Cl1 counts that element's sites, in the structure's order.", "The formation energy is relative to Np's fitted energy, solid Br₂ and Cl₂'s fitted energy.", "Our list of phases has no other structure of this formula, so none was compared.", "The moments on neptunium are the spins alone, without the orbital moment, which opposes the spin and is usually as large or larger. The real moments on neptunium, and their order, may be quite different, or they may vanish.", "Neptunium has no stable isotope, so this crystal is radioactive.", "The formation energy isn't corrected for spin–orbit coupling.", "In our tests on NpO₂ and PuO₂, the gap in r²SCAN+U was 0.9 to 1.4 eV too narrow (against the measured gaps in McCleskey et al., J. Appl. Phys. 113, 013515, 2013).", "With spin–orbit coupling a gap in r²SCAN+U is usually too narrow, so it needn't be nearer the real one than the gap without.", "r²SCAN+U can choose the wrong magnetic order, or give one to a crystal that really has none."], "caution": "Some of these results are doubtful; see the notes after them.", "structure": {"cell": {"a": 6.877, "b": 11.929, "c": 7.381, "beta": 111.33}, "sites": [["Np", "4a", 0, 0.0929, 0], ["Br", "4a", 0.2529, 0.0814, 0.7581], ["Cl", "4a", 0.2544, 0.2477, 0.2528], ["Cl", "4a", 0.2747, 0.4313, 0.7392]], "relaxed_in": "r²SCAN+U (U = 1 eV on Np)", "before_relaxation": {"source": "a calculated one from the Alexandria database", "space_group": "Cc", "cell": {"a": 7.743, "b": 11.896, "c": 7.321, "beta": 116.95}, "sites": [["Np", "4a", 0, 0.0915, 0], ["Br", "4a", 0.2306, 0.0821, 0.782], ["Cl", "4a", 0.2431, 0.2518, 0.2528], ["Cl", "4a", 0.2944, 0.4318, 0.717]]}}, "values": {"formation_energy_eV_per_atom": -2.212, "energy_above_hull_meV_per_atom": 87, "band_gap_eV": 2.45, "gap_is_direct": true, "least_direct_gap_eV": 2.45, "density_g_per_cm3": 4.57, "volume_Å3_per_atom": 35.25, "magnetic_order": "ferromagnetic", "kind_of_order_is_decided_in_this_method": false, "net_moment_μB_per_formula_unit": 4.0, "band_gap_with_spin_orbit_eV": 2.32, "dimensions_of_bonding": 3, "is_polar": true, "nearest_neighbours_Å": {"Np–Cl": 2.75, "Np–Br": 2.91}, "neighbours": {"Np": "4 Cl (3 at 2.75 and 1 at 2.77 Å) and 2 Br at 2.91 and 2.93 Å [NpCl₄Br₂ octahedron, angles 81 to 98°]", "Br": "2 Np at 2.91 and 2.93 Å (95° apart)", "Cl1": "2 Np at 2.75 Å (178° apart)", "Cl2": "2 Np at 2.75 and 2.77 Å (102° apart)"}, "lowest_mixture_of_other_formulas": [{"formula": "NpCl3", "space_group": "P6_3/m", "share_of_atoms": 0.667, "formation_energy_eV_per_atom": -2.461, "structure_is_from": "the Materials Project"}, {"formula": "NpBr3", "space_group": "P6_3/m", "share_of_atoms": 0.333, "formation_energy_eV_per_atom": -1.975, "structure_is_from": "the Materials Project"}], "energy_above_that_mixture_meV_per_atom": 87}, "notes_on_the_results": {"notes": ["Another state ties with parallel spins, which are shown by convention.", "The lowest orders that were compared lie within 1 meV per magnetic atom of each other, so in this method the crystal would order only below about 10 K, if at all, unless other pairs of spins couple more strongly.", "Through its 2 Br and 4 Cl, Np shares edges with 2 Np, and corners with 2 Np (Np–Cl–Np 178°).", "The magnetic order is undecided, since the lowest states are too close to rank with confidence.", "The gap depends on the order: in r²SCAN+U and on the same k-points, another state, with opposed spins and no net moment, has a gap that is 0.33 eV wider.", "Occupations of the f shells' natural orbitals, out of 1 for each spin, with U = 1 eV on Np: Np, majority 1.00 × 3, 0.99, 0.04 × 2, 0.01 and minority 0.04 × 2, 0.03, 0.01 × 3, 0.00. These 5f orbitals are found without spin–orbit coupling, which would mix them, so the real states are combinations of them.", "The electrons with a U may settle in several states, and this is the lowest that a search found in this cell.", "The band gap is direct, at Γ. Both edges of the gap belong to the majority spin. The conduction bands are as low at the zone-boundary point k = (0.5, 0.5, −0.5), to within 0.01 eV. Here k is in the reciprocal axes of the conventional cell."]}, "run_times": {"relaxation_and_ground_state": ["The learned potential PET-OMat, first guess at the structure, which DFT may not use (8 atoms): 9 s on 4 vCPUs (Intel Xeon).", "r²SCAN+U single point, 13 runs (spin-polarised): from 48 s (8 atoms, 3×3×3 k-mesh, light settings) to 5.5 min (8 atoms, 36 k-points) on 4 vCPUs (Intel Xeon), summing to 24 min.", "r²SCAN+U single point, 6 runs (spin-polarised, light settings): from 31 s (16 atoms, 32 k-points) to 1.7 min (32 atoms, 12 k-points) on 16 vCPUs, summing to 4.9 min.", "r²SCAN+U search for the lowest filling of the orbitals, 2 runs (8 atoms, spin-polarised, light settings): 56 s (12 k-points) and 2.6 min (8 k-points) on 4 vCPUs (Intel Xeon).", "r²SCAN+U relaxation, 8 runs (spin-polarised): from 59 s (8 atoms, 36 k-points, 2 steps) to 16 min (32 atoms, 48 k-points, 2 steps) on 16 vCPUs (Intel Xeon), summing to 51 min.", "r²SCAN+U single point with band energies, 2 runs (8 atoms, 192 k-points, spin-polarised): 41 s (bands at 27 k-points) and 1.9 min (bands at 79 k-points) on 16 vCPUs.", "r²SCAN+U single point with band energies (8 atoms, 3×3×3 k-mesh, bands at 16 k-points, spin-polarised): 88 s on 4 vCPUs (Intel Xeon).", "r²SCAN+U+SOC single point with band energies, 2 runs (8 atoms, 3×3×3 k-mesh): 44 s (bands at 16 k-points) and 9.0 min (with a search for the band edges over many further k-points) on 16 vCPUs.", "Together these used 20 vCPU-hours."]}}